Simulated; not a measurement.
{"formula": "CaNbO3", "space_group": "Pnma", "property": "surface energy and work function", "of": {"face": "(0 1 0)", "terminations": ["CaO, with O at 1.62 Å beneath it as cut", "O, with Nb at 0.35 Å beneath it as cut"]}, "method": {"name": "r²SCAN on a slab", "program": "dft", "known_error": "In our r²SCAN tests, work functions were 0.2 eV too low on average and up to 0.7 (37 faces of 16 crystals), and five elements' mean surface energies within 21% of measurement; compounds' are untested."}, "notes": ["The surface stress is rough: in our test on one face of a metal, it went from 0.8 to 1.9 N/m with the mesh and the thickness.", "The cut breaks 19.3 Ca–O (2.41 to 2.73 Å) and 6.4 Nb–O (2.03 Å) bonds per nm², for the two new faces together.", "The slab's two sides differ, so its energy and stress are their means, and any pair of numbers is in the order of the terminations.", "The slab is bare and stoichiometric. A learned potential (PET-OMat) chose its cut and starting positions, from which r²SCAN relaxed it, with its middle held. A reconstruction may have been missed, and no other thickness was tried."], "values": {"mean_surface_energy_J_per_m2": 1.34, "work_function_eV": [1.64, 2.06], "mean_tensile_surface_stress_averaged_over_directions_N_per_m": 0.4, "outer_atoms_move_out_from_slab_middle_A": [{"Ca": -0.21, "O": -0.03}, {"O": -0.14}]}, "structure": {"cell": {"a": 5.654, "b": 7.871, "c": 5.494}, "sites": [["Ca", "4c", 0.0516, 0.25, 0.4904], ["Nb", "4a", 0, 0, 0], ["O", "4c", 0.4748, 0.25, 0.5842], ["O", "8d", 0.2043, 0.5445, 0.6999]], "relaxed_in": "r²SCAN", "starting_structure": "a calculated one from the Materials Project", "slab": {"atoms": 40, "thickness_A": 15.7, "surface_cell": {"a": 5.49, "b": 5.65, "gamma": 90.0}}}, "ground_state": {"method": "r²SCAN", "program": "dft", "energy_above_hull_meV_per_atom": 62, "magnetic_order": "none"}, "run_times": {"this_property": ["The learned potential PET-OMat, first guess at the structure, which DFT may not use (20 atoms): 11 s on 4 vCPUs (AMD EPYC).", "The learned potential PET-OMat, screening and relaxations of candidate slabs, 3 runs (at most 112 atoms): from 1.9 min (1 face) to 3.7 min (12 faces) on 16 vCPUs, summing to 7.9 min.", "r²SCAN relaxation in a fixed cell, 3 runs (40 atoms, cell with vacuum): from 3.2 min (35 k-points, 7 steps) to 5.1 min (49 k-points, 6 steps) on 16 vCPUs (AMD EPYC), summing to 13 min.", "r²SCAN single point, 6 runs: from 17 s (20 atoms, 840 k-points) to 71 s (40 atoms, 100 k-points, cell with vacuum) on 16 vCPUs, summing to 4.2 min.", "Together these used 6.7 vCPU-hours.", "These runs were for 3 cuts of its faces together."]}}